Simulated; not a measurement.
{"material": "amorphous Hf₈₄Si₁₆ oxide", "family": "amorphous high-κ oxides", "design": {"base": "Hf", "second": "Si", "second_percent": 16, "third": null, "third_percent": 0, "fourth": null, "fourth_percent": 0, "nitrogen": 0}, "nominal_atomic_percent": {"Hf": 28.0, "O": 66.67, "Si": 5.33}, "method": "One cell of this glass, which learned potentials quenched from the melt and DFT then relaxed. One cell's values scatter about the glass's. Springs kept the hot anions from pairing. So fast a quench leaves more disorder than a real glass has, and the composition may really crystallise or unmix. VASP then calculated the cells in r²SCAN+rVV10 at one k-point, without spin. A cell counts as relaxed if no force is over 0.15 eV/Å. A learned potential proposes how the ions follow a strain or a field, and directions in which it slides are pinned. That can leave one cell's modulus a fifth too high. The moduli are Voigt's averages, an upper bound. Neighbours are counted within 1.32 times the cation's usual distance to its three nearest anions, and their means are over the cations. The mean bond length averages each kind of bond's median. The formation energy is from the elements' crystals and molecules, whose runs had their own cutoff and k-meshes, with no correction. The electrons' responses are plain r²SCAN's. The spectrum is of independent electrons on a finer mesh, with the empty bands raised by HSE06's shift. Tauc's line is fitted where α is 30,000 to 200,000 per cm, and no gap is given where it ends well below the cells' lowest transitions. The index is at 633 nm, from ε∞ in a finite field, with that spectrum's dispersion.", "check_against_measurements": {"summary": "Against measurements on dense films and bulk glasses of oxides and oxynitrides, this method's mean error, and its root-mean-square error in a change, were: density 1% low and 5% (45 cases); Young's modulus 18% low and 21% (29 cases); index 1% high and 3% (34 cases); dielectric constant κ 3% low and 37% (76 cases); Tauc gap 13% low and 23% (31 cases, and 1 with no value). Over amorphous materials of all sorts, they were 1% high and 2% for 50 bond lengths, and 1% high and 13% for 53 coordination numbers. No formation energy or thermal conductivity was compared.", "properties": {"density": {"bar": "met", "least_change_taken_as_resolved": "12%"}, "Young's modulus": {"bar": "missed, with an error in a change of 21% (23% among films), against a bar of 11% and 64% for predicting no change", "least_change_taken_as_resolved": "26%"}, "refractive index": {"bar": "missed, with an error in a change of 4.1% among films, against a bar of 3.5% and 19% for predicting no change", "least_change_taken_as_resolved": "7%"}, "dielectric constant κ": {"bar": "missed, with an error in a change of 37% (45% among films), against a bar of 15% and 90% for predicting no change", "least_change_taken_as_resolved": "57%"}, "Tauc gap": {"bar": "missed, with an error in a change of 23%, against a bar of 9% and 39% for predicting no change", "least_change_taken_as_resolved": "26%"}, "mean bond length": {"bar": "missed, with an error in a change of 2.7% among films, against a bar of 2% and 22% for predicting no change", "least_change_taken_as_resolved": "4%"}, "mean coordination number": {"bar": "missed, with an error in a change of 13% (15% among films), against a bar of 10% and 69% for predicting no change", "least_change_taken_as_resolved": "17%"}}}, "atoms_in_the_cell": {"Hf": 28, "O": 68, "Si": 6}, "density_g_per_cm3": 7.926, "youngs_modulus_gpa": 128.046, "mean_coordination": 5.706, "mean_bond_length_angstrom": 2.036, "formation_energy_ev_per_atom": -3.557, "static_dielectric_constant": 13.767, "refractive_index": 1.968, "tauc_gap_ev": 5.643, "bulk_modulus_gpa": 115.335, "shear_modulus_gpa": 48.688, "electronic_dielectric_constant": 3.772, "hse06_gap_between_levels_at_gamma_ev": 5.374, "failures": [], "structure_from_the_learned_potential": {"cubic_cell_side_angstrom": 10.959, "positions_angstrom": {"Hf": [[0.317, 2.639, 10.713], [1.009, 10.14, 1.48], [6.377, 5.339, 1.488], [2.563, 5.829, 7.907], [4.127, 6.215, 10.543], [9.083, 10.023, 10.378], [2.464, 5.544, 4.129], [1.07, 2.857, 7.356], [4.203, 0.215, 5.4], [7.492, 10.551, 6.598], [6.847, 10.56, 2.857], [9.744, 5.195, 5.23], [10.014, 4.905, 8.55], [0.505, 2.85, 3.36], [4.445, 9.571, 8.828], [8.535, 2.113, 9.026], [6.424, 8.499, 0.42], [8.237, 2.189, 1.302], [8.987, 7.866, 8.144], [5.317, 1.354, 10.646], [1.96, 0.423, 9.145], [2.374, 8.312, 6.057], [7.463, 7.15, 3.86], [6.353, 4.817, 8.641], [3.51, 8.2, 2.234], [9.994, 9.071, 4.557], [0.925, 8.036, 9.857], [5.932, 4.398, 4.845]], "O": [[1.345, 0.685, 7.226], [4.956, 7.957, 9.891], [9.251, 1.091, 10.736], [10.495, 3.971, 6.672], [5.725, 10.332, 10.368], [7.883, 8.452, 9.8], [1.879, 2.392, 9.279], [9.658, 3.787, 10.28], [8.376, 1.103, 3.199], [10.359, 2.553, 1.703], [3.939, 0.579, 9.176], [1.634, 7.691, 7.906], [4.909, 7.12, 1.237], [8.705, 9.032, 6.453], [2.275, 6.475, 9.986], [8.22, 1.335, 5.933], [7.431, 7.065, 1.732], [10.815, 9.68, 2.908], [3.617, 9.86, 6.913], [6.101, 9.187, 7.502], [10.485, 2.165, 8.579], [7.755, 5.321, 5.003], [0.532, 8.34, 5.542], [1.116, 2.063, 5.23], [10.646, 9.155, 0.244], [4.563, 1.649, 6.619], [0.911, 0.583, 10.871], [2.456, 9.452, 9.561], [5.449, 9.277, 2.209], [4.33, 5.339, 8.784], [4.104, 1.14, 3.632], [2.213, 10.499, 5.008], [1.94, 8.35, 0.966], [7.858, 9.845, 1.089], [6.188, 7.616, 5.349], [1.574, 1.185, 2.524], [4.265, 4.489, 0.867], [3.983, 4.529, 4.688], [6.753, 2.726, 4.33], [10.495, 10.906, 5.329], [6.102, 10.66, 4.975], [6.319, 5.634, 10.45], [2.388, 3.66, 2.878], [2.654, 6.024, 2.076], [3.786, 1.516, 0.966], [6.781, 6.644, 7.767], [6.45, 1.123, 1.503], [10.28, 9.264, 8.776], [9.462, 7.017, 4.222], [5.583, 4.076, 6.829], [1.585, 3.998, 0.484], [0.5, 4.807, 4.078], [1.025, 4.671, 8.507], [7.673, 3.966, 1.842], [8.108, 3.948, 8.189], [5.89, 5.778, 3.359], [3.07, 7.678, 4.113], [5.169, 2.878, 8.938], [10.23, 6.725, 9.438], [7.101, 2.473, 10.459], [2.081, 6.148, 5.986], [9.477, 6.25, 7.027], [4.201, 7.363, 7.122], [9.482, 3.168, 4.327], [2.996, 3.66, 7.206], [7.998, 9.16, 3.786], [3.013, 10.217, 2.163], [7.95, 0.254, 8.467]], "Si": [[3.19, 0.905, 2.34], [2.729, 4.459, 1.5], [4.469, 3.014, 7.463], [1.002, 0.446, 5.61], [5.788, 7.64, 6.895], [8.245, 2.106, 4.51]]}}, "structure_relaxed_by_dft": {"cubic_cell_side_angstrom": 10.943, "positions_angstrom": {"Hf": [[0.319, 2.63, 10.692], [1.012, 10.123, 1.467], [6.361, 5.321, 1.484], [2.558, 5.811, 7.901], [4.106, 6.21, 10.543], [9.058, 10.017, 10.352], [2.455, 5.545, 4.121], [1.064, 2.852, 7.33], [4.199, 0.215, 5.397], [7.472, 10.533, 6.591], [6.835, 10.545, 2.845], [9.728, 5.197, 5.215], [9.996, 4.893, 8.53], [0.494, 2.851, 3.355], [4.445, 9.566, 8.835], [8.516, 2.106, 9.0], [6.433, 8.464, 0.414], [8.236, 2.198, 1.295], [8.968, 7.853, 8.124], [5.314, 1.358, 10.638], [1.956, 0.42, 9.122], [2.366, 8.294, 6.053], [7.455, 7.138, 3.839], [6.345, 4.82, 8.642], [3.518, 8.19, 2.236], [9.971, 9.053, 4.546], [0.924, 8.02, 9.84], [5.921, 4.395, 4.842]], "O": [[1.325, 0.673, 7.207], [4.935, 7.945, 9.888], [9.246, 1.096, 10.709], [10.481, 3.97, 6.654], [5.727, 10.317, 10.358], [7.864, 8.433, 9.784], [1.873, 2.382, 9.251], [9.636, 3.767, 10.262], [8.361, 1.102, 3.2], [10.34, 2.548, 1.695], [3.936, 0.586, 9.173], [1.618, 7.68, 7.892], [4.916, 7.105, 1.243], [8.694, 9.027, 6.434], [2.259, 6.456, 9.955], [8.206, 1.345, 5.952], [7.428, 7.053, 1.724], [10.811, 9.653, 2.899], [3.62, 9.841, 6.905], [6.09, 9.169, 7.499], [10.464, 2.178, 8.558], [7.737, 5.314, 4.996], [0.523, 8.326, 5.536], [1.119, 2.064, 5.215], [10.632, 9.151, 0.234], [4.584, 1.64, 6.625], [0.912, 0.586, 10.848], [2.455, 9.435, 9.533], [5.435, 9.262, 2.214], [4.324, 5.322, 8.788], [4.089, 1.153, 3.64], [2.209, 10.477, 4.999], [1.959, 8.339, 0.947], [7.848, 9.834, 1.091], [6.171, 7.6, 5.334], [1.555, 1.183, 2.519], [4.289, 4.468, 0.884], [3.972, 4.527, 4.694], [6.735, 2.716, 4.338], [10.461, 10.906, 5.292], [6.094, 10.637, 4.967], [6.315, 5.661, 10.437], [2.387, 3.649, 2.883], [2.669, 6.01, 2.054], [3.773, 1.521, 0.97], [6.774, 6.638, 7.757], [6.441, 1.126, 1.492], [10.255, 9.26, 8.753], [9.451, 7.005, 4.204], [5.577, 4.085, 6.827], [1.605, 3.979, 0.477], [0.497, 4.808, 4.061], [1.018, 4.651, 8.492], [7.678, 3.967, 1.86], [8.093, 3.944, 8.173], [5.877, 5.767, 3.348], [3.061, 7.661, 4.111], [5.168, 2.875, 8.935], [10.206, 6.715, 9.414], [7.1, 2.484, 10.445], [2.065, 6.134, 5.981], [9.459, 6.244, 7.006], [4.188, 7.33, 7.113], [9.468, 3.165, 4.325], [2.994, 3.648, 7.199], [7.984, 9.142, 3.78], [3.014, 10.204, 2.164], [7.93, 0.231, 8.472]], "Si": [[3.176, 0.91, 2.347], [2.742, 4.434, 1.503], [4.469, 3.012, 7.458], [0.994, 0.444, 5.589], [5.773, 7.626, 6.881], [8.232, 2.1, 4.515]]}}, "run_times": ["melt and quench on the learned potential PET-MAD-S 1.6 (with VASP's single points, to correct its pressure), 6 runs (99 to 102 atoms): 6,690 to 10,860 s each on 4 vCPUs (AMD EPYC).", "r²SCAN+rVV10 relaxation in VASP, 6 runs (99 to 102 atoms): 252 to 539 s each on 16 vCPUs (AMD EPYC, Intel Xeon).", "r²SCAN response to a field in VASP, 4 runs (99 to 102 atoms): 1,582 to 2,140 s each on 16 vCPUs (AMD EPYC).", "r²SCAN+rVV10 force constants in VASP, 4 runs (99 to 102 atoms): 474 to 794 s each on 16 vCPUs (AMD EPYC, Intel Xeon).", "r²SCAN+rVV10 elastic constants in VASP, 6 runs (99 to 102 atoms): 864 to 1,486 s each on 16 vCPUs (AMD EPYC).", "HSE06 levels in VASP, 4 runs (99 to 102 atoms): 185 to 325 s each on 16 vCPUs (AMD EPYC, Intel Xeon).", "r²SCAN optical spectrum in VASP, 4 runs (99 to 102 atoms): 475 to 948 s each on 16 vCPUs (AMD EPYC, Intel Xeon)."]}